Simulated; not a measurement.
{"film": "amorphous InGaZnO₄ of low density (4.75 g/cm³)", "defect": "an oxygen vacancy", "method": "Plane-wave PAW DFT in VASP 6.6.1, with the potentials In_d, Ga_d_GW, Zn, O and H, at 450 eV, in a periodic amorphous cell of about 72 metal atoms, made self-consistent at the one k-point (¼, ¼, ¼). Each run begins with a rough one in PBEsol, which in a charged cell gives a BRMIX warning, as it starts from neutral atoms. Every run is a single point at a structure that r²SCAN relaxed in our DFT code, in a cell that a learned potential had quenched. A defect's structure is a minimum from a search about one site. It needn't be the lowest there, nor its charge the stable one. The cell has one defect for about 100 O, and a uniform background cancels any charge. Its O are matched to the perfect film's by the least movement, which also names any vacant site, and a distance from the defect is from the nearest of that site and its H. r²SCAN and LAK are meta-GGAs, and HSE06 is a screened hybrid. A shift is a core electron's binding energy, as XPS sees it, less its element's mean in the perfect cell. An initial-state shift has no hole, and is that of the depth of r²SCAN's 1s level, for the metals too. A shift with the hole comes from the cost in total energy of taking an electron from one atom's O 1s, In 3d, Ga 2p or Zn 2p shell and out of the cell, while the valence electrons relax, without spin, and the atoms and the other core electrons are held. That cost less the 1s level's depth is set against its mean over eight O, or two atoms of that metal, drawn at random from the perfect cell, and the difference is added to the initial-state shift. A defect's cell is aligned with the perfect one on the levels of the half of the atoms that lie furthest from the defect. The atoms described are any hydroxyl's O, the nearest metal to any H on metal and, where electrons are trapped, the nearby metal or pair of metals whose spheres gain most s electrons in r²SCAN. Beside an H, those must also match the metals that hold the electrons in our DFT code. If that leaves no O or no metal, the most changed one is added, which is that within 4 Å whose 1s level the defect moves most, up or down. In, Ga and Zn count as bonded to O within 2.65, 2.35 and 2.5 Å, and to H within 2.45, 2.2 and 2.25, and H to O within 1.3.", "film's_making": "The film is modelled by 8 cubic, periodic and stoichiometric cells of 168 atoms, with no surface and no hydrogen of their own. A learned potential cooled each from a melt, at 10 K/ps from 1,900 to 700 K, in a swollen box that it then released, which left it less dense, with wider voids. r²SCAN relaxed the cells to zero pressure, though a cube keeps a shear stress of about 1 GPa, and aged them: it put a vacancy (neutral, and +2) or a proton at each O, or a hydride beside each metal atom, relaxed, undid that and relaxed again, and kept any form that was over 0.04 eV lower with no O–O or metal–metal bond. A wider search can still find lower ones. A sputtered or ALD film isn't made so, and its structure may differ.", "known_errors": "An initial-state shift can have the wrong sign beside a defect: in our first 450 or so defects, r²SCAN's hole added 0.4 to 1.0 eV at a hydroxyl, and took 0.3 to 1.0 eV from a metal with trapped electrons, 0.2 ± 0.1 from a hydride's metal and 0.1 ± 0.2 from an O beside a vacancy. Beside a charged defect that was alone, with no free carriers, the shifts would be roughly 0.2 eV higher for each positive charge and lower for each negative one, which can be 100% of them, and that isn't added. The few drawn atoms leave the zero of the shifts with a hole unsure by about 0.04 eV, or 8% of a shift of 0.5 eV. In five defects' cells, a cutoff of 600 eV or four k-points moved r²SCAN's shifts by at most 0.01 eV, or 2% of their mean size. Between gases, such shifts were within about 5% of those of PySCF with all electrons, though each metal had only two or three gases. No larger cell was tried, and no second code has repeated a film.", "lab_check": "Against hydroxyls' measured O 1s shifts in eight crystalline hydroxides and oxyhydroxides, r²SCAN's were 14% (0.16 eV) off on average, mostly too small, which passes our bar of 25%. LAK's and HSE06's were 12% off. In amorphous InGaZnO₄, ZnGa₂O₄ and ZnAl₂O₄, seven separations of O 1s from a metal's line, less the same in that metal's own oxide, were 92% (0.23 eV) off in r²SCAN, which misses that bar, though the sources themselves scatter by 0.1 to 0.3 eV. The shifts of metal–metal bonds in GaSe and InSe had the right sign and were 33% too small, but are too few for a test. No shift at a vacancy or a hydride was checked.", "series": "XPS shifts: oxygen vacancies in amorphous InGaZnO₄ of low density (4.75 g/cm³)", "cell": {"name": "cell 1, site 149", "atoms_with_no_defect": "In24 Ga24 Zn24 O96", "side_Å": 13.92, "film's_density_g/cm³": 4.75}, "charge": "+2", "metals_about_the_vacant_site_in_the_perfect_film": "In2Zn", "atoms_within_4_Å_of_the_defect_or_described_below,_by_their_numbers_in_this_cell,_xyz_in_Å": "the vacant site: 0.00 0.00 0.00; In 1: 0.49 -0.54 -2.06; Zn 51: 0.07 2.12 -0.81; O 84: -1.66 1.67 -0.22; In 17: -1.64 -1.75 0.26; O 152: -0.05 -2.23 -1.07; O 81: 1.43 1.32 -1.92; O 113: -2.95 -0.50 -0.92; O 133: -2.37 -0.73 1.92; Ga 39: -2.32 1.07 -1.94; O 145: -1.37 -0.25 -3.01; O 125: -0.26 -3.00 1.48; In 6: -3.20 1.01 1.12; O 160: -1.24 2.53 -2.70; O 111: 2.14 -1.12 -3.06", "about_this_form": ["The perfect film here is a lower form of the cell, to which the search for this defect led, though the drawn atoms are the first form's.", "The film doesn't go back once this defect is undone, so its changes include a lasting rearrangement."], "atoms": [{"line": "O 1s of atom 81", "is": "the most changed O within 4 Å", "neighbours_(and_how_many_O_each_metal_has)": "Zn at 1.92 Å (4 O), In at 2.09 Å (4 O), In at 2.45 Å (6 O), In at 2.48 Å (5 O)", "from_the_defect_Å": 2.73, "in_the_perfect_film": "In at 2.16 Å (5 O), Zn at 2.18 Å (4 O), In at 2.24 Å (5 O), In at 2.26 Å (6 O)", "moved_from_there_Å": 0.35, "initial-state_shift_in_r²SCAN_eV": 0.36, "of_which_the_change_from_the_perfect_film_eV": 0.95, "shift_with_the_hole_eV": {"r²SCAN": 0.02, "LAK": 0.03, "HSE06": 0.05}}, {"line": "In 3d of atom 1", "is": "the most changed metal within 4 Å", "neighbours": "O at 2.02, 2.03, 2.09 and 2.11 Å; nearest metal Zn at 2.97 Å", "from_the_defect_Å": 2.18, "in_the_perfect_film": "O at 2.02, 2.06, 2.18, 2.19 and 2.24 Å; nearest metal Zn at 2.86 Å", "moved_from_there_Å": 0.19, "initial-state_shift_in_r²SCAN_eV": 0.61, "of_which_the_change_from_the_perfect_film_eV": 0.8}], "other_atoms_within_4_Å": {"columns": "the atom (and its neighbours), its distance from the defect in Å, its initial-state shift in r²SCAN, and the change in that from the perfect film, in eV", "rows": ["Zn 51 (4 O) 2.27 0.72 0.31", "O 84 (InGaZn, was In2GaZn) 2.36 0.36 0.39", "In 17 (5 O, was 6 O) 2.42 0.08 0.28", "O 152 (In3, was In3Zn) 2.48 0.62 0.52", "O 113 (In2GaZn) 3.13 0.08 0.19", "O 133 (In3) 3.14 0.22 0.28", "Ga 39 (5 O) 3.21 0.45 0.31", "O 145 (InGaZn2) 3.32 0.81 0.28", "O 125 (In3Zn) 3.35 0.14 -0.65", "In 6 (5 O) 3.54 0.50 0.35", "O 160 (InGa2Zn, was InGa2) 3.90 0.33 0.57", "O 111 (In2Ga) 3.90 0.38 0.39"]}, "initial-state_shifts_in_r²SCAN_of_the_cell's_95_O": {"mean_change_from_the_perfect_film_of_the_9_within_4_Å_eV": 0.32, "greatest_eV": {"here": 1.13, "at_the_same_sites_in_the_perfect_film": 1.04}, "number_over_+0.8_eV": {"here": 3, "at_the_same_sites_in_the_perfect_film": 2}}, "rough_addition_to_the_shifts_beside_the_defect_if_it_were_alone,_with_no_background_or_free_carriers,_as_a_point_charge_in_the_film's_calculated_static_permittivity_eV": 0.59, "notes": ["With a hole on In 1 the gap fell under 0.15 eV, so a distant electron may have moved to it, and it gives no value."], "mean_seconds_for_one_hole_on_16_vCPUs,_with_the_last_two_starting_from_r²SCAN's_orbitals": {"the start in PBEsol": 284, "r²SCAN": 497, "LAK": 573, "HSE06": 3108}, "run_times": ["r²SCAN ground state, with core levels and field gradients, in VASP, 2 runs (167 to 168 atoms): 727 to 1,046 s each on 16 vCPUs (AMD EPYC, Intel Xeon).", "single points with a core hole in r²SCAN, then LAK, then HSE06, in VASP (167 atoms): 4,464 s on 16 vCPUs (Intel Xeon).", "single points with a core hole in r²SCAN, in VASP (167 atoms): 911 s on 16 vCPUs (AMD EPYC).", "LAK ground state, with core levels and field gradients, in VASP (167 atoms): 879 s on 16 vCPUs (AMD EPYC).", "HSE06 ground state, with core levels and field gradients, in VASP (167 atoms): 3,255 s on 16 vCPUs (AMD EPYC)."]}